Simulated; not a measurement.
{"formula": "CaNi2Pt", "space_group": "R-3m", "property": "electric field gradients and quadrupole couplings", "method": {"name": "r²SCAN", "program": "our DFT code", "known_error": "These runs use our DFT code's usual PAW data, as the ground state did."}, "notes": ["The gradients are for atoms at rest. Vzz is the tensor's principal value of largest size. A coupling is the size of eQVzz/h, for the isotope's tabulated quadrupole moment Q (Stone, IAEA, INDC(NDS)-0833, 2021). A site's number counts its element's sites in the structure's order.", "Spin–orbit coupling is left out, which can move the gradients at and beside Pt. In our tests it moved some heavy elements' by next to nothing, and Bi's in Bi₂Se₃ by over half.", "The gradients are those of the magnetic state, whose order, uneven filling of the orbitals or slight distortion can give a site a gradient or an asymmetry that the structure's symmetry forbids. Where it makes a site's atoms differ, the largest is given. An NQR line leaves out the hyperfine field of that order, which would split it.", "The remaining notes are on the crystal's structure and ground state.", "r²SCAN can give a metal moments that are too large, or that the real one lacks, and can choose the wrong order."], "caution": "Some of these results are doubtful; see the notes after them.", "structure": {"cell": {"a": 5.059, "c": 25.387}, "sites": [["Ca", "3a", 0, 0, 0], ["Ca", "6c", 0, 0, 0.1397], ["Ni", "18h", 0.1666, 0.8334, 0.2511], ["Pt", "3b", 0, 0, 0.5], ["Pt", "6c", 0, 0, 0.3319]], "relaxed_in": "r²SCAN", "starting_structure": "a calculated one from the Open Quantum Materials Database"}, "values": {"sites": {"Ca1": {"Vzz_1e21_V_per_m2": 4.95, "asymmetry": 0.0, "isotope": "43Ca", "quadrupole_coupling_size_MHz": 4.88, "highest_NQR_line_MHz": 1.05}, "Ca2": {"Vzz_1e21_V_per_m2": 0.99, "asymmetry": 0.0, "isotope": "43Ca", "quadrupole_coupling_size_MHz": 0.974, "highest_NQR_line_MHz": 0.209}, "Ni": {"Vzz_1e21_V_per_m2": -1.61, "asymmetry": 0.15, "isotope": "61Ni", "quadrupole_coupling_size_MHz": 6.29, "highest_NQR_line_MHz": 3.16}, "Pt1": {"Vzz_1e21_V_per_m2": -33.3, "asymmetry": 0.0, "Vzz_axis": "along c"}, "Pt2": {"Vzz_1e21_V_per_m2": -8.17, "asymmetry": 0.0, "Vzz_axis": "along c"}}}, "ground_state": {"method": "r²SCAN", "program": "our DFT code", "energy_above_hull_meV_per_atom": 97, "magnetic_order": "ferromagnetic", "kind_of_order_is_decided_in_this_method": false}, "notes_on_the_results": {"notes": ["By Löwdin's projections in our DFT code, Pt1's d orbitals hold 9.09 electrons, and dxy + dx²−y² − (dxz + dyz)/2 − dz² is +0.13, with z along the axis of Vzz; Pt2's d orbitals hold 9.12 electrons, and dxy + dx²−y² − (dxz + dyz)/2 − dz² is +0.18, with z along the axis of Vzz. These counts move charge from anions to cations, so they compare only between sites with like neighbours, and to about 0.03 electron. A positive imbalance makes Vzz more positive, but uneven p orbitals, which aren't counted, often outweigh it.", "The gradient at Pt1 and Pt2 is what is left of large parts that cancel.", "The gradient at Ni is less sure than the known error says. In our repeats of gradients over 0.3 × 10²¹ V/m² that passed our other checks, our DFT code's and VASP's sizes differed by over a quarter at 17 of 48 sites of Ni, against 4% of the sites of most other elements.", "At Ca1, Ca2 and Ni, a coarser mesh of k-points may change the gradient by up to a quarter, or by 0.04 × 10²¹ V/m² where it is small.", "We haven't compared a gradient at Pt1 and Pt2 with measurement, so the known error doesn't cover it.", "The remaining notes are on the crystal's structure and ground state.", "The magnetic order is undecided, since the lowest states are too close to rank with confidence."]}, "run_times": {"this_property": ["Our DFT code, r²SCAN single point with electric field gradients (12 atoms, 1,323 k-points, spin-polarised): 82 s on 16 vCPUs (Intel Xeon).", "Our DFT code, r²SCAN single point with electric field gradients on a coarser k-mesh as a check (12 atoms, 500 k-points, spin-polarised): 2.2 min on 4 vCPUs (Intel Xeon).", "Our DFT code, r²SCAN single point (12 atoms, 512 k-points, spin-polarised): 63 s on 16 vCPUs (Intel Xeon).", "Together these used 47 vCPU-minutes."]}}